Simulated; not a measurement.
{"series": "TaH3Cp2* + H* → TaH3(Cp)* + CpH* (CpH is cyclopentadiene, C5H6) (Cp is cyclopentadienyl, C5H5), on the clean faces of conductors", "what_changes": "the face", "about": "These values are gathered from the members' own records, and the series may have further members that aren't given here. A pair of members is compared in the methods that have both. The methods disagree on it if two put it in opposite orders, each by more than any stated margin, and it's otherwise too close to tell if one is within that margin. Signs are counted likewise. A percentage is null where the mean size is within the margin. Agreement between methods doesn't show that they're right.", "quantities": [{"quantity": "the reaction's energy, in eV", "methods_and_checks": ["Plane-wave PAW DFT. rev-vdW-DF2 made the structures and vibrations, from starts that learned potentials proposed, and r²SCAN+rVV10, optB88-vdW and RPBE are single points on those structures. optB88-vdW is close kin to rev-vdW-DF2, so their agreement shows little, and RPBE has no dispersion, so it binds large fragments too weakly. A star marks what is adsorbed. Each fragment is alone in its cell on a clean face, where a film that grows is crowded and rough. Energies are electronic, with no zero-point energy unless they say so. Against 9 binding energies of H, O and small molecules on Ru, Rh and Ir, derived from measurements, the mean absolute error was 0.33 eV (29% of the mean size) in rev-vdW-DF2, 0.49 (43%) in r²SCAN+rVV10, 0.33 (29%) in optB88-vdW and 0.29 (25%) in RPBE. In rev-vdW-DF2, all of them were too strong. RPBE's error is mostly that of NH₃ and two alkanes, which it binds too weakly or not at all. In rev-vdW-DF2, 7 differences between them of over 0.2 eV (0.61 on average) were 25% off, and 100% had the right sign. So rev-vdW-DF2 missed our pass mark (0.2 eV and 25%, with differences under 50% off and 85% right in sign). Trends between faces are barely tested. No measured case had a halogen, a precursor or a large ligand, or was on Mo or a compound. In all 26 whole reactions that were checked against tabulated enthalpies (of metal halides, carbonyls and RuO₄), all four methods put the way from the gaseous precursor to the film too far uphill, by a mean 1.6 to 1.9 eV a molecule (47% to 57% of the mean size). Their spread doesn't show this error, and how it's shared among the steps is unknown."], "members": [{"member": "TaSi₂(10-12)", "note": "TaH3Cp2* is taken as it lands from the gas, with no full bond from its Ta to the slab. A form with one may be much lower, and may be the one in which it lands on another face. TaH3(Cp)* moves an atom of the slab by 1.56 Å, so it doesn't simply lie on the face as that was cut.", "rev-vdW-DF2": -1.23, "r²SCAN+rVV10": -1.33, "optB88-vdW": -1.06, "RPBE": -0.75}, {"member": "ε-TaN(10-11)", "note": "TaH3Cp2* has a ring that lies on the slab, and holds its Ta by only one carbon, so it's well on the way to splitting.", "rev-vdW-DF2": -1.46, "r²SCAN+rVV10": -1.55, "optB88-vdW": -1.36, "RPBE": -1.38}], "agreement": {"margin": 0.05, "all methods but RPBE": {"on_each_member's_sign": {"agree": 2, "disagree": 0}, "on_each_pair's_order": {"agree": 1, "disagree": 0}}, "all methods": {"on_each_member's_sign": {"agree": 2, "disagree": 0}, "on_each_pair's_order": {"agree": 1, "disagree": 0}}, "r²SCAN+rVV10 against rev-vdW-DF2": {"on_each_member's_sign": {"agree": 2, "disagree": 0}, "on_each_pair's_order": {"agree": 1, "disagree": 0}, "mean_difference": -0.095, "mean_absolute_difference_as_percent_of_the_mean_size": 7.1, "mean_absolute_difference_in_changes_between_members_as_percent_of_their_mean_size": 4.3}, "optB88-vdW against rev-vdW-DF2": {"on_each_member's_sign": {"agree": 2, "disagree": 0}, "on_each_pair's_order": {"agree": 1, "disagree": 0}, "mean_difference": 0.135, "mean_absolute_difference_as_percent_of_the_mean_size": 10.0, "mean_absolute_difference_in_changes_between_members_as_percent_of_their_mean_size": 30.4}, "RPBE against rev-vdW-DF2": {"on_each_member's_sign": {"agree": 2, "disagree": 0}, "on_each_pair's_order": {"agree": 1, "disagree": 0}, "mean_difference": 0.28, "mean_absolute_difference_as_percent_of_the_mean_size": 20.8, "mean_absolute_difference_in_changes_between_members_as_percent_of_their_mean_size": 173.9}}}, {"quantity": "the barrier, as the rise from the reactants to the highest of them, the top and the products, in eV", "methods_and_checks": ["Plane-wave PAW DFT. rev-vdW-DF2 made the structures and vibrations, from starts that learned potentials proposed, and r²SCAN+rVV10, optB88-vdW and RPBE are single points on those structures. optB88-vdW is close kin to rev-vdW-DF2, so their agreement shows little, and RPBE has no dispersion, so it binds large fragments too weakly. A star marks what is adsorbed. Each fragment is alone in its cell on a clean face, where a film that grows is crowded and rough. Energies are electronic, with no zero-point energy unless they say so. Against 15 barriers of small molecules on Ru, Rh, Ir and NiAl, derived from measurements (three are those of functionals that match molecular beams, one of them RPBE), the mean absolute error was 0.41 eV (46% of the mean size) in rev-vdW-DF2, 0.50 (55%) in r²SCAN+rVV10, 0.35 (39%) in optB88-vdW and 0.16 (18%) in RPBE. On average rev-vdW-DF2 put the 7 from the gas 0.56 eV (77%) too low, the 5 splittings on the surface 0.29 eV (31%) too low and the 3 recombinations 0.28 eV (22%) too high. In rev-vdW-DF2, 29 differences between them of over 0.2 eV (0.87 on average) were 58% off, and 86% had the right sign. So rev-vdW-DF2 missed our pass mark (0.2 eV and 25%, with differences under 50% off and 85% right in sign). RPBE met it. Trends between faces are barely tested. No measured case had a halogen, a precursor or a large ligand, or was on Mo or a silicide. In all 26 whole reactions that were checked against tabulated enthalpies (of metal halides, carbonyls and RuO₄), all four methods put the way from the gaseous precursor to the film too far uphill, by a mean 1.6 to 1.9 eV a molecule (47% to 57% of the mean size). Their spread doesn't show this error, and how it's shared among the steps is unknown."], "members": [{"member": "TaSi₂(10-12)", "note": "On the lowest proposed path DFT couldn't converge this step's saddle, so the barrier is only an estimate, which may be too high or too low. Further bonds part past its top. TaH3Cp2* is taken as it lands from the gas, with no full bond from its Ta to the slab. A form with one may be much lower, and may be the one in which it lands on another face. TaH3(Cp)* moves an atom of the slab by 1.56 Å, so it doesn't simply lie on the face as that was cut. ", "r²SCAN+rVV10": 1.94, "RPBE": 2.01}, {"member": "ε-TaN(10-11)", "note": "On the lowest proposed path DFT couldn't converge this step's saddle, so the barrier is only an estimate, which may be too high or too low. TaH3Cp2* has a ring that lies on the slab, and holds its Ta by only one carbon, so it's well on the way to splitting. ", "rev-vdW-DF2": 1.02, "r²SCAN+rVV10": 1.1, "optB88-vdW": 1.08, "RPBE": 0.94}]}]}